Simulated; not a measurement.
{"formula": "Bi2W2O9", "space_group": "Pbcn", "property": "point defect", "of": {"defect": "Cl on O's site", "site": ["O", "8d", 0.0879, 0.4694, 0.9937]}, "method": {"name": "HSE06 supercell at one k-point, with the atoms held where r²SCAN left them after a search in PBEsol, and corrected for its size", "program": "VASP 6.6.1, with our DFT code for the band gap and the permittivities, and pydefect 0.10.1 for the correction", "known_error": "Twenty donors' levels were 0.13 eV from measured ones on average, but the eight deeper than 0.1 eV were 0.3 off and the worst 1.2."}, "notes": ["Only the nearest neighbours are listed, so longer bonds may be left out.", "In such a compound of Bi and W, HSE06's gap may be too wide as well as too narrow, and the levels' depths err with it."], "caution": "Some of these results are doubtful; see the notes after them.", "values": {"host_band_gap_eV": 3.57, "stable_charges": null, "transition_levels": null}, "structure": {"cell": {"a": 23.836, "b": 5.436, "c": 5.458}, "sites": [["Bi", "8d", 0.1963, 0.2282, 0.1342], ["W", "8d", 0.0764, 0.2543, 0.6666], ["O", "4c", 0, 0.6911, 0.25], ["O", "8d", 0.0655, 0.0424, 0.4254], ["O", "8d", 0.0879, 0.4694, 0.9937], ["O", "8d", 0.1515, 0.1809, 0.7268], ["O", "8d", 0.2498, 0.012, 0.4141]], "relaxed_in": "r²SCAN", "starting_structure": "a measured one from the Crystallography Open Database"}, "ground_state": {"method": "r²SCAN", "program": "our DFT code", "energy_above_hull_meV_per_atom": 0, "magnetic_order": "none"}, "notes_on_the_results": {"notes": ["Charges from +1 to −1 were calculated, in a supercell of 208 atoms whose images lie 10.9 Å apart. There, at one mean-value k-point, away from Γ, VASP relaxed 13 defect structures with PBEsol, and then, with r²SCAN, the best at each charge that the defect held. A relaxation stops, often at its first step in the second functional, once it is predicted to gain under 4 meV more in the first or 8 meV in the second, and that gain is counted. One that runs out of steps may have up to 50 meV left. The size correction (after Kumagai and Oba) uses a static permittivity of 31 to 56 by axis. Of three sites it is on the one that is lowest at a charge of +1, by 0.19 and 0.27 eV in PBEsol. Its other charges were started only there, and on another site its levels may differ. Of the nine sites that O has, only three were calculated.", "VASP then ran HSE06 on two of the defect's structures and on the perfect cell, with the atoms held. Those are the states that were stable in r²SCAN or might become so, and the hybrid hasn't tested any other charge. The valence-band top is the perfect cell's highest level, moved by r²SCAN's step from its k-point to the true top, and the gap of 3.6 eV is HSE06's by our DFT code. These values leave out spin–orbit coupling, which narrows the ground state's gap by 0.09 eV.", "A charge of −1 isn't counted, since its last carriers may belong to the host, and stay near the defect only in so small a cell. But it may be a real state of the defect.", "As the Fermi level rises through the gap, the defect's charge seems to go from +1 to −1. (+1/−1) isn't settled: at a charge of 0, the search for a trapped electron found only one that has at most a quarter of its orbital on any one atom, and whose depth this method can't give. Such a carrier can still be a small polaron that one atom shares with its neighbours. By r²SCAN or r²SCAN+rVV10, with the self-interaction taken out, most that we examined had over two thirds of their orbital on seven atoms. Whatever that state's energy, the charges +1 and −1 cross 2.92 eV above the valence-band top and 0.64 eV below the conduction-band bottom, so the donor level is at least that deep. The charge of −1 may not be stable at all, since the state at a charge of 0 may lie lower.", "Counting from the valence-band top, the study from r²SCAN's energies, in the same gap, has (+1/−1) unsettled at 3.18 eV. Not all of that study's levels are settled.", "At a charge of +1, it has 2 W at 2.44 to 2.48 Å and 7 O at 2.71 to 2.95 Å, where O had 2 W at 1.79 to 2.15 Å and 6 O at 2.62 to 2.86 Å, and lies 0.3 Å off the site. At a charge of −1, it has 2 W at 2.45 Å, 7 O at 2.77 to 2.98 Å and 1 Bi at 2.93 Å, where O had 2 W at 1.79 to 2.15 Å, 7 O at 2.62 to 2.86 Å and 1 Bi at 3.00 Å, and lies 0.4 Å off the site.", "At a charge of −1 the extra electrons spread widely from each of the search's usual starting structures that settled in PBEsol, whose conduction band lies too low. So four distorted starting structures were relaxed again at a k-point where that band lies 0.25 eV higher. None gave a settled structure with those electrons localised in the gap. A DX centre isn't ruled out.", "The remaining notes are on the crystal's structure and ground state.", "The crystal's relaxation began in space group Pna2_1 with 52 atoms in the primitive cell, and ended within 0.03 Å of the higher symmetry of space group Pbcn.", "Without spin–orbit coupling, a wide gap in r²SCAN of an oxide of Bi is typically within about 10% of the measured edge of absorption."]}, "run_times": {"this_property": ["Our DFT code, r²SCAN single point (52 atoms, 18 k-points): 45 s on 4 vCPUs (AMD EPYC).", "Our DFT code, r²SCAN single point (52 atoms, 50 k-points): 35 s on 16 vCPUs (AMD EPYC).", "Our DFT code, HSE06 single point with band energies (52 atoms, 18 k-points, bands at 4 k-points): 6.8 min on 32 vCPUs (AMD EPYC).", "Our DFT code, r²SCAN single point with band energies (52 atoms, 30 k-points, bands at 4 k-points): 36 s on 16 vCPUs (AMD EPYC).", "Our DFT code, r²SCAN DFPT Γ-point phonons, permittivity and Born charges with their ground state (52 atoms, 24 k-points, further k-points of its own for the field's response): 12 min on 16 vCPUs (AMD EPYC).", "pydefect, finite-size charge corrections, 19 runs: 3 to 7 s each on 4 vCPUs, summing to 78 s.", "Its runs, timed or not, include those on the perfect crystal, and the semilocal search for the defect's structures."]}}